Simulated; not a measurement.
{"formula": "TiOF", "space_group": "P2/m", "property": "effective masses", "method": {"name": "r²SCAN+U without spin–orbit coupling or phonons, as the bare bands' conductivity masses, averaged over each edge's carriers at 300 K", "program": "The DFT code and BoltzTraP2 26.3.1"}, "notes": ["A carrier's mass is the harmonic mean over directions.", "The distance to the next band is the least at one k-point, among the states within 0.1 eV of the edge.", "The moments are held in their order, which a real crystal may have lost at 300 K. Another order, even of nearly the same energy, can halve or double a heavy mass.", "These masses can depend strongly on the U, and with the same U two codes differed by a quarter in one of our tests. Real carriers in such a crystal may hop as small polarons, which are left out.", "The remaining notes are on the crystal's structure and ground state.", "r²SCAN+U can choose the wrong magnetic order, or give one to a crystal that really has none.", "A U can give moments to a compound with one d electron that really has none, as it does the metal SrVO₃, and VO₂, whose ions really pair.", "With a U, an order of the d orbitals can distort a crystal far more than it really does."], "caution": "Some of these results are doubtful; see the notes after them.", "structure": {"cell": {"a": 2.859, "b": 2.957, "c": 3.948, "beta": 91.86}, "sites": [["Ti", "1a", 0, 0, 0], ["O", "1e", 0.5, 0.5, 0], ["F", "1c", 0, 0, 0.5]], "relaxed_in": "r²SCAN+U (U = 1.4 eV on Ti)", "starting_structure": "a calculated one from the Materials Project"}, "values": {"electron_mass_mₑ": 0.99, "electron_masses_by_direction_mₑ": {"along a": 0.78, "along c": 0.96, "along b": 1.4}, "electron_density_of_states_mass_mₑ": 1.0, "effective_density_of_conduction_states_at_300_K_per_cm3": 2.5e+19, "distance_to_the_next_conduction_band_of_its_spin_eV": 0.66, "hole_mass_mₑ": 5.5, "hole_masses_by_direction_mₑ": {"along b": 4.4, "at 7° from [101]": 4.9, "at 25° from [10−1]": 8.9}, "hole_density_of_states_mass_mₑ": 9.4, "effective_density_of_valence_states_at_300_K_per_cm3": 7.2e+20, "distance_to_the_next_valence_band_of_its_spin_eV": "over 3"}, "ground_state": {"method": "r²SCAN+U", "program": "dft", "energy_above_hull_meV_per_atom": 65, "magnetic_order": "antiferromagnetic"}, "notes_on_the_results": {"notes": ["Holes: 4.39 mₑ along b, 4.88 at 7° from [101] and 8.91 at 25° from [10−1], with a harmonic mean of 5.51. Their density-of-states mass, with all bands and valleys, is 9.41 mₑ. At the edge's own wavevector, the next band of its spin lies 3.89 eV lower. Among the states within 0.1 eV of the edge, that vertical distance falls to about 3.63 eV.", "The gap of these bands, 0.40 eV, is well under HSE06's, 1.23, but HSE06 can overstate the gaps of such compounds, so either may be the nearer.", "The real crystal may be a metal, without these band edges.", "The magnetic cell is twice as large as the crystal's primitive cell. That folds the bands, so the next band can be the same one, brought from another wavevector.", "The remaining notes are on the crystal's structure and ground state.", "The crystal's relaxation began in space group P4/mmm with 3 atoms in the primitive cell, and didn't keep that symmetry.", "The crystal lies 65 meV per atom above another structure of this formula, one from our own calculations in space group Pmn2_1."], "on_the_method": {"known_error": "We have no test on magnets or on bands as narrow as its holes', whose masses depend strongly on the functional and the U, and whose real carriers often hop as small polarons."}}, "run_times": {"this_property": ["r²SCAN+U single point with band energies, 6 runs (6 atoms, 3,456 k-points, spin-polarised): from 17 s (bands at 1 k-point) to 24 s (bands at 320 k-points) on 16 vCPUs (AMD EPYC), summing to 2.0 min.", "BoltzTraP2, band interpolation and Boltzmann transport (6 atoms, 4 bands, 711 irreducible k-points): 13 s on 4 vCPUs (Intel Xeon).", "Together these used 33 vCPU-minutes."]}}